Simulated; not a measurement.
{"formula": "Ca2ScZn3", "space_group": "Cmmm", "property": "orbital make-up of the electronic states", "method": {"name": "r²SCAN, with Löwdin's projections of the states", "program": "our DFT code", "known_error": "In our tests on 61 crystals, our DFT code and VASP agreed within 0.05 eV on a centre and 1 point on a share nine times in ten, but another choice of orbitals often changes a share by 10 to 60% of itself, and typically moves a centre by 0.1 eV, or by 0.3 for an early metal's d and 0.7 for a metal's p."}, "notes": ["Our DFT code projects the states on free atoms' orbitals, made orthogonal by Löwdin's method, and our own script averages over energy, so counts and shares are approximate.", "A shell's centre is the mean energy of the middle 80% of its filled states, over all its element's atoms, and its marks are the means around their 10% and 90% points. Its count includes its share of the bonds, so a formally empty shell has one too.", "In our tests against measurement (in arXiv:1505.05245 and arXiv:2007.11150), r²SCAN put the d states of Zn and Cd 1.6 to 3.2 eV too high.", "Energies are from the Fermi level, and states are counted down to −17 eV. A shell may have gaps between its marks, so its centre is a mean and needn't be a level. Weight in a distant band can pull a mark far out, and the centre too.", "Densities of states are of both spins, and are converged to about 5%, except beside narrow peaks and in dips. Those at the Fermi level are averaged over about 0.1 eV, so beside a steep edge they take in its tail.", "The rest of the states lies in shells that aren't named, such as most elements' outer s, or in no orbital, as between the atoms. Most metals' empty p shells aren't projected on, so their neighbours' counts and shares take in part of that weight.", "The empty d shell of Ca is projected on for the shares, and not for the counts.", "The d shells of Ca and Sc are wide enough to take in part of the neighbours' states, so their weight in the filled states and at the Fermi level can be too high."], "values": {"filled_shells": {"Sc 3d": {"electrons_per_atom": 2.2, "centre_eV": -1.39, "lower_mark_eV": -4.3, "upper_mark_eV": -0.2}, "Zn 3d": {"electrons_per_atom": 10.0, "centre_eV": -7.2, "lower_mark_eV": -7.3, "upper_mark_eV": -7.1}}, "states_at_the_fermi_level_per_eV_per_atom": 0.57, "mean_states_per_eV_per_atom_in_ranges_from_the_fermi_level": {"−1.5 to 0 eV": 0.62, "−0.3 to 0 eV": 0.62, "0 to 0.3 eV": 0.55, "0 to 1.5 eV": 0.61}, "shares_at_the_fermi_level_percent": {"Ca 3d": 31, "Sc 3d": 29, "Zn 3d": 1, "the rest": 39}, "states_at_the_fermi_level_per_eV_per_atom_of_its_element": {"Ca 3d": 0.53, "Sc 3d": 0.99, "Zn 3d": 0.008}}, "structure": {"cell": {"a": 4.989, "b": 15.065, "c": 7.059}, "sites": [["Ca", "2a", 0, 0, 0], ["Ca", "2d", 0, 0, 0.5], ["Ca", "4i", 0, 0.3351, 0], ["Sc", "4j", 0, 0.3338, 0.5], ["Zn", "4l", 0, 0.5, 0.2752], ["Zn", "8n", 0, 0.1747, 0.2876]], "relaxed_in": "r²SCAN", "starting_structure": "a calculated one from the Alexandria database"}, "ground_state": {"method": "r²SCAN", "program": "our DFT code", "energy_above_hull_meV_per_atom": 33, "magnetic_order": "none"}, "notes_on_the_results": {"notes": ["Within 1.5 eV of the Fermi level the density of states, per eV and atom and averaged over about 0.1 eV, is highest (0.86) at −0.75 eV. Within 1.5 eV of the Fermi level it is lowest (0.32) at the lower end of that range."]}, "run_times": {"this_property": ["Our DFT code, r²SCAN single point with density of states, 2 runs (12 atoms, 320 k-points, 1,960-point k-mesh for the density of states): 48 to 51 s each on 16 vCPUs (AMD EPYC).", "Of these, the runs added for the analysis of the shells (methods run: r²SCAN) used 13 vCPU-minutes.", "Of these, the runs added for the analysis of the Fermi level (methods run: r²SCAN) used 14 vCPU-minutes.", "A calculation may also rest on runs that weren't added for it."]}}